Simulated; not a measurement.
{"formula": "Sr2Cu3O4Cl2", "space_group": "I4/mmm", "property": "effective masses", "method": {"name": "r²SCAN without spin–orbit coupling or phonons, as the bare bands' conductivity masses, averaged over each edge's carriers at 300 K", "program": "The DFT code and BoltzTraP2 26.3.1", "known_error": "We have no test on magnets, whose masses depend strongly on the functional."}, "notes": ["A carrier's mass is the harmonic mean over directions.", "The distance to the next band is the least at one k-point, among the states within 0.1 eV of the edge.", "The masses are averaged over magnetic domains.", "A density-of-states mass is that of one band with both spins which would hold as many carriers.", "The moments are held in their order, which a real crystal may have lost at 300 K. Another order, even of nearly the same energy, can halve or double a heavy mass.", "Values are capped at 50 mₑ. A heavier mass is only rough, and the interpolation's noise can make it far too light.", "Coordinates of k are in the reciprocal axes of the conventional cell.", "The remaining notes are on the crystal's structure and ground state.", "r²SCAN can choose the wrong magnetic order, or give one to a crystal that really has none."], "caution": "Some of these results are doubtful; see the notes after them.", "values": {"electron_mass_mₑ": 1.1, "electron_masses_by_direction_mₑ": {"in the ab plane": 0.71, "along c": "over 50"}, "electron_density_of_states_mass_mₑ": 1.9, "effective_density_of_conduction_states_at_300_K_per_cm3": 6.5e+19, "conduction_bottom_at": "zone-boundary point k = (0.5, 0.5, 0.5)", "distance_to_the_next_conduction_band_of_its_spin_eV": 0.69, "distance_to_the_conduction_bottom_of_the_other_spin_eV": 0.04, "hole_mass_mₑ": 1.4, "hole_masses_by_direction_mₑ": {"in the ab plane": 0.92, "along c": "over 50"}, "hole_density_of_states_mass_mₑ": 2.1, "effective_density_of_valence_states_at_300_K_per_cm3": 7.4e+19, "valence_top_at": "zone-boundary point k = (0, 0, 1)", "distance_to_the_next_valence_band_of_its_spin_eV": 0.95, "distance_to_the_valence_top_of_the_other_spin_eV": 0.48}, "structure": {"cell": {"a": 5.442, "c": 12.76}, "sites": [["Sr", "4e", 0, 0, 0.3622], ["Cu", "2a", 0, 0, 0], ["Cu", "4c", 0, 0.5, 0], ["O", "8h", 0.2515, 0.2515, 0], ["Cl", "4d", 0, 0.5, 0.25]], "relaxed_in": "r²SCAN", "starting_structure": "a measured one from the Crystallography Open Database"}, "ground_state": {"method": "r²SCAN", "program": "dft", "energy_above_hull_meV_per_atom": 23, "magnetic_order": "ferrimagnetic", "kind_of_order_is_decided_in_this_method": false}, "notes_on_the_results": {"notes": ["Electrons, whose edge lies at the zone-boundary point k = (0.5, 0.5, 0.5): 0.71 mₑ in the ab plane and 160 along c, with a harmonic mean of 1.06. Their density-of-states mass, that of one band with both spins which would hold as many carriers as all their valleys do, is 1.88 mₑ. At the edge's own wavevector, the next band of its spin lies 3.94 eV higher. Among the states within 0.1 eV of the edge, that vertical distance falls to about 0.69 eV. The other spin's edge lies about 0.04 eV higher.", "Holes, whose edge lies at the zone-boundary point k = (0, 0, 1): 0.92 mₑ in the ab plane and 9800 along c, with a harmonic mean of 1.38. Their density-of-states mass, that of one band with both spins which would hold as many carriers as all their valleys do, is 2.06 mₑ. At the edge's own wavevector, the next band of its spin lies 1.02 eV lower. Among the states within 0.1 eV of the edge, that vertical distance falls to about 0.95 eV. The other spin's edge lies about 0.48 eV lower.", "The gap of these bands, 0.18 eV, is well under HSE06's, 2.47, but HSE06 can overstate the gaps of such compounds, so either may be the nearer.", "The remaining notes are on the crystal's structure and ground state.", "The magnetic order is undecided, since the lowest states are too close to rank with confidence.", "Without a U, the gap in r²SCAN of a compound with moments on an open d shell can be several times too narrow."]}, "run_times": {"this_property": ["r²SCAN single point with band energies, 5 runs (11 atoms, 200 k-points, spin-polarised): from 12 s (bands at 59 k-points) to 29 s (bands at 286 k-points) on 16 vCPUs (AMD EPYC), summing to 1.8 min.", "BoltzTraP2, band interpolation and Boltzmann transport (11 atoms, 4 bands, 561 irreducible k-points): 7 s on 4 vCPUs (AMD EPYC).", "Together these used 29 vCPU-minutes."]}}